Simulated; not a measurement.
{"formula": "K4SnTe2Se2", "space_group": "Pnma", "property": "electric field gradients and quadrupole couplings", "method": {"name": "r²SCAN+rVV10", "program": "dft", "known_error": "In our tests on 74 crystals, 83 quadrupole couplings of various elements lay typically 10% from the measured ones, and within 25% four times in five, though small ones can be far off."}, "notes": ["The gradients are for atoms at rest. Vzz is the tensor's principal value of largest size. A coupling is the size of eQVzz/h, for the isotope's tabulated quadrupole moment Q (Stone, IAEA, INDC(NDS)-0833, 2021). A site's number counts its element's sites in the structure's order.", "Spin–orbit coupling is left out, which can move the gradients at and beside Sn and Te. In our tests it moved some heavy elements' by next to nothing, and Bi's in Bi₂Se₃ by over half.", "The remaining notes are on the crystal's structure and ground state.", "The gap in r²SCAN+rVV10 is typically 20 to 30% too narrow, by our tests.", "With spin–orbit coupling a gap in r²SCAN+rVV10 is usually too narrow, so it needn't be nearer the real one than the gap without."], "caution": "The crystal's structure or ground state is in some doubt; see the notes after the results.", "values": {"sites": {"K1": {"Vzz_1e21_V_per_m2": -2.01, "asymmetry": 0.4, "Vzz_axis": "towards a neighbouring Se", "isotope": "39K", "quadrupole_coupling_size_MHz": 2.93, "highest_NQR_line_MHz": 1.5}, "K2": {"Vzz_1e21_V_per_m2": 1.38, "asymmetry": 0.14, "Vzz_axis": "towards a neighbouring Te", "isotope": "39K", "quadrupole_coupling_size_MHz": 2.02, "highest_NQR_line_MHz": 1.01}, "K3": {"Vzz_1e21_V_per_m2": -1.58, "asymmetry": 0.24, "Vzz_axis": "towards a neighbouring Se", "isotope": "39K", "quadrupole_coupling_size_MHz": 2.31, "highest_NQR_line_MHz": 1.16}, "Sn": {"Vzz_1e21_V_per_m2": -6.93, "asymmetry": 0.59}, "Te1": {"Vzz_1e21_V_per_m2": 49.8, "asymmetry": 0.0}, "Te2": {"Vzz_1e21_V_per_m2": 46.5, "asymmetry": 0.05}, "Se": {"Vzz_1e21_V_per_m2": 35.2, "asymmetry": 0.1}}}, "structure": {"cell": {"a": 14.754, "b": 10.618, "c": 8.433}, "sites": [["K", "4a", 0, 0, 0], ["K", "4c", 0.0671, 0.25, 0.4777], ["K", "8d", 0.2283, 0.5349, 0.6446], ["Sn", "4c", 0.3389, 0.25, 0.7643], ["Te", "4c", 0.1618, 0.25, 0.877], ["Te", "4c", 0.3325, 0.25, 0.4356], ["Se", "8d", 0.0822, 0.5536, 0.3564]], "relaxed_in": "r²SCAN+rVV10", "starting_structure": "a calculated one from the Materials Project"}, "ground_state": {"method": "r²SCAN+rVV10", "program": "dft", "energy_above_hull_meV_per_atom": 0, "magnetic_order": "none"}, "notes_on_the_results": {"notes": ["The remaining notes are on the crystal's structure and ground state.", "The ground state's band edges weren't searched for again with spin–orbit coupling, so its gap with that may be too wide."]}, "run_times": {"this_property": ["r²SCAN+rVV10 single point with electric field gradients (36 atoms, 36 k-points): 41 s on 16 vCPUs (AMD EPYC)."]}}